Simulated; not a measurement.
{"material": "amorphous SiO₂/largely crystalline HfO₂ with an oxide layer of 50% Sn and 50% Ti, at 10.9×10¹⁴ cations/cm²", "family": "thinner and thicker dipole layers between amorphous silica and largely crystalline hafnia", "design": {"dopant": "Ti", "codopant": "Sn", "share": 50, "cations": 12}, "added_cations_1e14_per_cm2": {"Sn": 5.44, "Ti": 5.44}, "method": "Learned potentials made this structure. NEP89 quenched the two films, and PET-MAD relaxed them, and then, with every mass set to 25 u, melted the middle of the stack at 5000 K, held it at 3200 K for 4.5 ps, cooled it to 1400 K in 9 ps and then to 100 K, and relaxed it. r²SCAN at 500 eV (PAW, Γ point, dipole correction) then relaxed it for up to 12 steps, towards 0.12 eV/Å. Atoms tagged 0 stayed where the potentials put them, and those tagged 2 moved as one body. The undoped stacks' and crystalline oxides' values were calculated beforehand in the DFT code, with the same PAW files. A threshold shift is the vacuum step of a blank, which is the same stack with a layer of HfO₂, less this stack's. The blank's layer has as many cations as this one. What HSE06 adds to the blank is taken from a blank with eight. No cell was tested for whether bonds still join the silica to the hafnia.", "check_against_measurements": "At this dose the method failed its check. With La, Al and Y, mean shifts from the blank were 0.37 V off, where predicting no shift gives 0.29, though the three came out in the measured order. From the stack with no layer, which wasn't the check's zero, they were 0.20 V off. The measured values were interpolated or scaled from other doses, and the other elements and quantities are unchecked at this one. No measured shift was compared for Sn. Measured with Ti alone, in other stacks: about +0.25 V for 1 nm of its oxide (Maeng et al., Applied Physics Letters 96, 082905, 2010).", "limits": "There is no silicon channel, gate metal or fixed charge, and the layer was put at the interface by hand. The potentials have no explicit long-range electrostatics. PET-MAD's energies favour large dipoles more than r²SCAN's do, so it probably exaggerates differences between layers. The slab's free faces can set its gap. The melt's height is fixed by an assumed volume for each oxide, which the added thickness mostly repeats.", "note": "This is one small glass. Its step scatters from glass to glass by 0.6 to 1.2 V, depending on the layer, so only the mean of many is a prediction. A state's shares are as the DFT code divides it among the atoms, and another division would give other shares.", "zero_of_the_shifts": "The blank only adds HfO₂ to HfO₂, which should shift nothing, yet its vacuum step lies 0.41 ± 0.05 V from that of the stack with no layer, for an unknown cause. So the zero of these shifts is unsure by about that much, and those from the blank were mostly more negative than the measured ones. This layer's mean shift is negative from the blank and positive from the stack with no layer, so the calculation doesn't show which way it moves a threshold.", "threshold_shift_of_all_cells_V": {"mean": -0.137, "standard_error": 0.065, "cells": 120, "mean_from_the_stack_with_no_layer": 0.294}, "r2SCAN": {"vacuum_step_hafnia_less_silica_eV": -1.744, "slab_gap_eV": 2.631, "highest_filled_state_shares": {"O": 0.95, "Si": 0.0, "Hf": 0.05, "Sn": 0.0, "Ti": 0.0}, "lowest_empty_state_shares": {"O": 0.5, "Si": 0.0, "Hf": 0.08, "Sn": 0.3, "Ti": 0.12}, "threshold_shift_V": 0.0, "largest_force_left_eV_per_angstrom": 0.754, "dopants": {"Sn": {"effective_coordination_number": 4.61, "oxygen_bond_angstrom": 2.001, "share_of_its_oxygens_on_Si": 0.27, "share_of_its_oxygens_on_Hf": 0.54}, "Ti": {"effective_coordination_number": 4.21, "oxygen_bond_angstrom": 1.872, "share_of_its_oxygens_on_Si": 0.17, "share_of_its_oxygens_on_Hf": 0.71}}, "Si_O_Si_bridges": 42, "oxygens_on_one_Si": 14, "O_O_bonds": 0}, "structure_from_the_learned_potentials": {"cell_angstrom": [10.5, 10.5, 30.0], "elements": "O O O O Si O O Si Si Si O O Si O O O O Si Si O O O O O Si Si O Si O O O O O Si Si Si O Si Si Si Si O O O O O O Si O O O O O O O O O O Si Si Si O O Si O O Si O O O Si O O O O O Hf O O Hf O O O O Hf O O O O O O O Hf O Hf O Hf O O Hf O O Hf Hf Hf Hf O Hf Hf O O Hf O O Hf O O O O O O Hf Hf O Hf O O O O O Hf Hf Hf O O Hf O Hf O O Hf O O O O O O Sn O O O O O O O Sn Sn Ti O O O Ti O O Ti O Ti Ti Ti O O Sn O Sn O O O O O Sn", "tags": "101101000001100010010001011001010111111110001101100101011110111010010001211112222122122111112211122211121112211212122121211121121212222212211222111111111111111111111111111111111111", "positions_angstrom": [[1.357, 5.494, 10.775], [8.428, 9.501, 7.252], [0.692, 2.649, 9.712], [7.28, 5.98, 10.878], [6.46, 1.243, 5.776], [5.254, 7.731, 10.274], [7.334, 5.438, 5.493], [0.918, 10.482, 6.29], [5.293, 10.36, 8.021], [8.407, 6.592, 5.951], [3.147, 2.494, 5.859], [3.829, 5.04, 14.388], [6.177, 9.051, 10.408], [2.041, 4.934, 5.829], [6.105, 4.55, 7.743], [6.341, 0.931, 7.368], [5.382, 10.288, 9.646], [0.314, 2.493, 8.103], [7.405, 8.448, 7.948], [2.272, 10.194, 9.707], [0.814, 1.424, 7.013], [8.409, 8.034, 5.121], [5.873, 8.886, 7.559], [4.859, 5.327, 9.843], [0.693, 5.272, 6.697], [4.567, 2.427, 11.259], [5.508, 1.49, 12.184], [3.574, 0.929, 5.904], [9.287, 2.164, 8.496], [5.073, 2.8, 9.725], [3.861, 0.274, 7.38], [1.449, 6.951, 12.997], [2.281, 0.068, 5.392], [1.024, 9.348, 9.12], [0.849, 5.59, 12.381], [8.812, 5.458, 10.844], [6.348, 4.443, 13.98], [0.749, 6.364, 9.516], [9.962, 10.498, 11.305], [4.965, 4.818, 13.234], [2.409, 0.249, 11.234], [7.872, 6.982, 7.444], [10.147, 10.115, 5.342], [5.003, 0.852, 5.106], [3.897, 7.923, 17.628], [1.213, 7.883, 9.745], [0.218, 3.897, 7.362], [9.522, 2.526, 10.076], [3.164, 1.652, 11.083], [9.927, 5.966, 5.926], [1.153, 6.205, 7.925], [4.407, 3.79, 12.116], [7.592, 0.254, 5.116], [3.125, 9.678, 12.25], [3.555, 4.084, 7.87], [9.12, 1.385, 11.139], [1.968, 0.018, 16.6], [8.774, 3.86, 10.547], [1.925, 1.174, 17.825], [6.264, 4.364, 6.111], [5.664, 6.288, 10.849], [10.176, 9.957, 9.779], [9.63, 6.176, 9.627], [4.898, 4.13, 8.783], [9.333, 9.432, 12.29], [6.743, 2.852, 5.661], [3.355, 4.049, 6.244], [9.694, 5.683, 12.201], [0.94, 9.397, 7.494], [4.732, 4.597, 5.556], [8.635, 9.6, 5.643], [7.52, 8.689, 9.536], [4.499, 9.676, 23.078], [8.748, 10.01, 19.675], [0.263, 6.409, 18.905], [4.343, 0.551, 17.478], [9.314, 2.955, 16.841], [7.268, 0.93, 24.838], [1.97, 9.674, 22.872], [0.728, 2.676, 24.461], [7.268, 7.932, 24.85], [5.766, 6.342, 18.868], [7.267, 4.425, 24.844], [4.824, 4.43, 24.887], [4.376, 0.89, 19.563], [4.824, 7.924, 24.889], [4.503, 2.678, 23.073], [8.297, 7.889, 21.243], [8.517, 1.369, 21.285], [8.399, 4.371, 21.261], [4.324, 4.184, 17.172], [8.684, 2.799, 19.128], [5.973, 2.677, 24.467], [9.746, 9.676, 23.081], [2.462, 4.179, 18.078], [7.26, 8.408, 18.885], [7.013, 2.721, 20.689], [4.826, 0.929, 24.889], [7.219, 6.185, 22.889], [5.971, 9.676, 24.47], [8.386, 6.06, 19.365], [2.963, 7.987, 21.081], [7.502, 5.567, 15.223], [0.722, 6.177, 24.463], [9.716, 4.605, 19.648], [1.761, 9.921, 20.799], [2.733, 2.277, 18.876], [3.385, 7.927, 23.358], [5.967, 6.178, 24.47], [0.693, 4.71, 20.904], [0.926, 0.44, 11.875], [8.632, 7.928, 23.372], [10.112, 8.803, 17.531], [7.217, 9.678, 22.885], [6.91, 6.028, 20.754], [4.502, 6.179, 23.07], [10.08, 4.43, 24.892], [2.134, 5.497, 16.602], [2.021, 7.93, 24.836], [4.982, 9.472, 19.64], [9.748, 6.18, 23.077], [1.454, 6.51, 20.655], [6.807, 9.39, 20.694], [0.506, 0.904, 20.762], [3.388, 4.428, 23.355], [2.405, 10.385, 18.973], [6.048, 0.885, 20.827], [1.974, 2.679, 22.872], [5.702, 7.647, 21.142], [2.021, 4.424, 24.829], [10.335, 10.27, 16.187], [3.39, 0.927, 23.356], [8.636, 4.429, 23.37], [10.081, 0.928, 24.89], [9.75, 2.68, 23.078], [0.726, 9.674, 24.462], [3.299, 0.729, 21.276], [8.638, 0.928, 23.367], [2.021, 0.925, 24.826], [5.864, 4.346, 20.906], [9.303, 8.005, 19.239], [1.972, 6.183, 22.876], [10.079, 7.925, 24.894], [7.223, 2.683, 22.883], [7.775, 7.074, 13.996], [10.391, 1.99, 15.305], [5.81, 1.688, 15.677], [4.295, 7.514, 19.589], [5.138, 6.197, 12.376], [2.136, 2.615, 16.633], [5.793, 2.393, 18.843], [3.122, 7.61, 15.195], [1.154, 4.26, 13.304], [5.68, 6.332, 16.024], [6.527, 9.239, 11.924], [2.255, 8.643, 13.73], [1.599, 2.865, 14.671], [7.09, 0.067, 15.946], [0.239, 1.208, 17.986], [7.284, 3.764, 16.789], [2.964, 5.787, 19.502], [9.555, 1.088, 19.779], [0.436, 8.316, 20.559], [8.398, 1.068, 16.828], [6.491, 7.473, 17.444], [6.578, 10.417, 14.151], [3.803, 9.583, 16.658], [5.694, 2.971, 17.106], [3.8, 6.099, 15.864], [3.904, 9.891, 14.818], [0.702, 9.347, 14.665], [0.119, 6.527, 16.476], [3.115, 1.977, 13.891], [7.804, 8.937, 13.409], [6.058, 9.197, 16.615], [8.579, 9.626, 15.217], [8.046, 6.848, 16.837], [9.357, 4.68, 15.686], [0.267, 3.946, 17.987], [4.824, 0.959, 13.968]]}, "structure_after_r2SCAN": {"cell_angstrom": [10.5, 10.5, 30.0], "elements": "O O O O Si O O Si Si Si O O Si O O O O Si Si O O O O O Si Si O Si O O O O O Si Si Si O Si Si Si Si O O O O O O Si O O O O O O O O O O Si Si Si O O Si O O Si O O O Si O O O O O Hf O O Hf O O O O Hf O O O O O O O Hf O Hf O Hf O O Hf O O Hf Hf Hf Hf O Hf Hf O O Hf O O Hf O O O O O O Hf Hf O Hf O O O O O Hf Hf Hf O O Hf O Hf O O Hf O O O O O O Sn O O O O O O O Sn Sn Ti O O O Ti O O Ti O Ti Ti Ti O O Sn O Sn O O O O O Sn", "tags": "101101000001100010010001011001010111111110001101100101011110111010010001211112222122122111112211122211121112211212122121211121121212222212211222111111111111111111111111111111111111", "positions_angstrom": [[1.34, 5.546, 10.71], [8.428, 9.501, 7.252], [0.69, 2.687, 9.71], [7.24, 6.006, 10.86], [6.46, 1.243, 5.776], [5.234, 7.762, 10.258], [7.334, 5.438, 5.493], [0.918, 10.482, 6.29], [5.293, 10.36, 8.021], [8.407, 6.592, 5.951], [3.147, 2.494, 5.859], [3.951, 4.999, 14.43], [6.178, 9.068, 10.409], [2.041, 4.934, 5.829], [6.105, 4.55, 7.743], [6.341, 0.931, 7.368], [5.383, 10.302, 9.647], [0.314, 2.493, 8.103], [7.405, 8.448, 7.948], [2.308, 10.25, 9.662], [0.814, 1.424, 7.013], [8.409, 8.034, 5.121], [5.873, 8.886, 7.559], [4.82, 5.32, 9.856], [0.693, 5.272, 6.697], [4.668, 2.446, 11.217], [5.623, 1.457, 12.061], [3.574, 0.929, 5.904], [9.287, 2.164, 8.496], [5.152, 2.81, 9.696], [3.861, 0.274, 7.38], [1.263, 7.02, 12.93], [2.281, 0.068, 5.392], [1.044, 9.404, 9.104], [0.803, 5.618, 12.276], [8.766, 5.484, 10.787], [6.499, 4.648, 13.977], [0.717, 6.428, 9.478], [10.036, 10.605, 11.267], [5.074, 4.878, 13.238], [2.476, 0.33, 11.169], [7.872, 6.982, 7.444], [10.147, 10.115, 5.342], [5.003, 0.852, 5.106], [3.971, 8.153, 17.339], [1.189, 7.942, 9.748], [0.218, 3.897, 7.362], [9.52, 2.577, 10.05], [3.231, 1.733, 11.055], [9.927, 5.966, 5.926], [1.153, 6.205, 7.925], [4.597, 3.758, 12.174], [7.592, 0.254, 5.116], [3.206, 9.722, 12.152], [3.555, 4.084, 7.87], [9.17, 1.475, 11.172], [2.124, 0.176, 16.404], [8.72, 3.901, 10.449], [2.325, 1.437, 17.558], [6.264, 4.364, 6.111], [5.628, 6.316, 10.825], [10.219, 10.073, 9.745], [9.599, 6.255, 9.616], [4.898, 4.13, 8.783], [9.433, 9.5, 12.232], [6.743, 2.852, 5.661], [3.355, 4.049, 6.244], [9.651, 5.617, 12.159], [0.94, 9.397, 7.494], [4.732, 4.597, 5.556], [8.635, 9.6, 5.643], [7.52, 8.694, 9.541], [4.665, 9.897, 22.881], [9.532, 10.187, 18.961], [0.376, 6.607, 18.754], [4.123, 1.139, 17.308], [9.636, 3.104, 16.717], [7.434, 1.15, 24.641], [2.136, 9.895, 22.675], [0.894, 2.897, 24.263], [7.434, 8.153, 24.653], [5.919, 6.703, 18.685], [7.433, 4.646, 24.647], [4.99, 4.651, 24.69], [4.465, 1.186, 19.425], [4.99, 8.145, 24.692], [4.669, 2.899, 22.876], [8.478, 8.278, 21.017], [8.566, 1.268, 20.971], [8.53, 4.55, 21.085], [4.531, 4.519, 17.091], [8.933, 3.011, 18.969], [6.139, 2.898, 24.27], [9.912, 9.896, 22.884], [2.718, 4.425, 17.961], [7.469, 8.817, 18.764], [7.209, 2.871, 20.506], [4.992, 1.149, 24.692], [7.385, 6.406, 22.692], [6.137, 9.897, 24.273], [8.498, 6.282, 19.271], [3.136, 8.235, 20.901], [7.647, 5.844, 15.149], [0.888, 6.398, 24.266], [9.855, 4.813, 19.526], [1.86, 10.165, 20.624], [2.861, 2.614, 18.814], [3.551, 8.147, 23.161], [6.133, 6.398, 24.273], [0.859, 4.919, 20.725], [1.006, 0.506, 11.844], [8.798, 8.149, 23.174], [10.555, 8.489, 17.055], [7.383, 9.899, 22.688], [6.989, 6.216, 20.598], [4.668, 6.399, 22.873], [10.246, 4.651, 24.694], [2.221, 5.922, 16.533], [2.187, 8.15, 24.639], [5.084, 9.763, 19.333], [9.914, 6.401, 22.88], [1.65, 6.714, 20.57], [6.879, 9.651, 20.58], [0.711, 1.238, 20.669], [3.554, 4.648, 23.158], [2.544, 10.606, 18.814], [6.087, 1.142, 20.692], [2.14, 2.9, 22.675], [5.842, 7.94, 20.928], [2.187, 4.644, 24.632], [10.57, 10.338, 16.07], [3.556, 1.148, 23.158], [8.802, 4.649, 23.173], [10.247, 1.149, 24.692], [9.916, 2.901, 22.88], [0.892, 9.895, 24.265], [3.417, 0.929, 21.098], [8.804, 1.148, 23.17], [2.187, 1.145, 24.629], [6.015, 4.522, 20.623], [9.474, 8.201, 19.148], [2.138, 6.404, 22.679], [10.245, 8.146, 24.697], [7.389, 2.903, 22.686], [7.942, 7.279, 13.908], [10.594, 2.25, 15.129], [5.999, 1.929, 15.609], [4.388, 7.828, 19.354], [5.094, 6.243, 12.355], [2.367, 2.935, 16.459], [6.054, 2.574, 18.605], [3.342, 7.653, 14.691], [1.275, 4.341, 13.167], [5.844, 6.68, 15.871], [6.525, 9.25, 11.938], [2.193, 8.642, 13.432], [1.848, 3.032, 14.51], [7.325, 0.353, 15.885], [0.527, 1.552, 17.739], [7.6, 4.011, 16.601], [3.122, 6.064, 19.336], [9.873, 1.33, 19.536], [0.615, 8.454, 20.442], [8.646, 1.312, 16.724], [6.658, 7.83, 17.338], [6.844, 10.704, 14.072], [3.992, 9.895, 16.547], [5.943, 3.278, 16.938], [3.98, 6.367, 15.696], [4.244, 10.03, 14.823], [0.836, 9.524, 14.489], [0.313, 6.515, 16.719], [3.218, 1.886, 13.82], [7.895, 9.131, 13.342], [6.151, 9.641, 16.647], [8.726, 9.777, 15.204], [8.179, 7.136, 16.784], [9.714, 5.256, 15.667], [0.452, 4.3, 17.804], [5.04, 1.125, 13.905]]}, "run_times": ["melt and quench of 2 cells with the learned potential PET-MAD, 64 runs (180 atoms): 2,502 to 6,397 s each on 4 vCPUs (AMD EPYC, Intel Xeon).", "r²SCAN relaxation, 127 runs (180 atoms): 124 to 801 s each on 16 vCPUs (AMD EPYC, Intel Xeon).", "HSE06 single point, 4 runs (180 atoms): 538 to 1,555 s each on 16 vCPUs (AMD EPYC, Intel Xeon)."]}